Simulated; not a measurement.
{"formula": "AsSe2", "space_group": "C2/m", "property": "refractive index and optical absorption", "method": {"name": "r²SCAN+rVV10 by independent particles, moved to HSE06's gap, without excitons, local fields, phonons or spin–orbit coupling", "program": "dft", "known_error": "In our tests on 54 crystals with direct gaps over 1.2 eV, it missed the refractive index measured below the gap by 3% on average, while Abbe numbers were about a quarter too high, and absorption near the edge was often only half the measured."}, "notes": ["Local fields would lower the index and the absorption most for light polarised perpendicular to its layers. In our tests on four layered semiconductors, that index less the one within the layers was 0.2 to 0.6 too high, so a large birefringence may be half the real one, and a small one many times too small or of the wrong sign.", "The onsets share the error of HSE06's gap. In our tests on 150 semiconductors to which it gave 1 to 4 eV, HSE06 missed the measured gap by 0.3 eV on average, and was up to about 1 eV too narrow in ionic ones.", "Coordinates of k are in the reciprocal axes of the conventional cell."], "caution": "Some of these results are doubtful; see the notes after them.", "structure": {"cell": {"a": 14.973, "b": 3.851, "c": 5.711, "beta": 111.29}, "sites": [["As", "4i", 0.1567, 0, 0.0564], ["Se", "4i", 0.2096, 0, 0.7109], ["Se", "4i", 0.4726, 0, 0.1706]], "relaxed_in": "r²SCAN+rVV10", "starting_structure": "a calculated one from the Alexandria database"}, "values": {"refractive_index_at_long_wavelengths": 3.7, "electronic_permittivity": 13.7, "refractive_index_at_589_nm": 4.66, "refractive_index_at_589_nm_by_polarisation": {"along c": 3.45, "perpendicular to the bc plane": 4.97, "along b": 5.35}, "birefringence_at_long_wavelengths": 1.096, "birefringence_at_589_nm": 1.894, "abbe_number": null, "onset_of_direct_absorption_at_1_per_μm_eV": 1.58, "onset_above_band_gap_eV": 0.47, "onset_of_direct_absorption_at_10_per_μm_eV": 1.83, "direct_absorption_at_589_nm_per_μm": 15, "efficiency_of_an_ideal_solar_cell_0.5_μm_thick_by_direct_absorption_percent": 19.2}, "ground_state": {"method": "r²SCAN+rVV10", "program": "dft", "energy_above_hull_meV_per_atom": 41, "magnetic_order": "none"}, "notes_on_the_results": {"notes": ["Every transition is moved up by 0.39 eV, which makes the least direct gap 1.58 eV, as in HSE06. The band gap in HSE06 is 1.10 eV, and without phonons nothing is absorbed between the two.", "The transition across r²SCAN+rVV10's least direct gap, at a point near k = (0.71, 0.18, −0.45), is allowed: its Kane energy 2|p|²/m is 1.53 eV, as a mean over polarisations.", "The polarisations' onsets lie close together: their spread, from where one reaches 1 per μm to where all do, is 0.05 eV.", "Up to 9 eV, the mean ε₂, smoothed, has peaks of 21 at 2.8 eV and 20 at 3.9 eV.", "Light of 589 nm lies above the direct gap, so the index there is the real part of a complex one, which we haven't tested and which can change fast with the wavelength. The mean index rises by 0.6874 from 656 to 486 nm, for an Abbe number of 5.3, which doesn't count, since the crystal absorbs at or near those wavelengths.", "Sunlight (AM1.5G) offers 44.1 mA/cm² above the band gap of 1.10 eV, of which a film 500 nm thick on a mirror, with no reflection at its front, absorbs 26.2 by direct transitions. With only the radiative loss of a perfect absorber with that gap, a film's efficiency would be 19.2%. With so indirect a gap a real film also absorbs with a phonon's help, as silicon does, and could be far more efficient.", "The remaining notes are on the crystal's structure and ground state.", "Another structure of this formula, one from Alexandria in space group C2, lies 26 meV per atom below the crystal.", "At its size, the gap in r²SCAN+rVV10 is typically 20 to 40% too narrow, by our tests, and can be under half the real one."]}, "run_times": {"this_property": ["HSE06 single point with band energies (6 atoms, 135 k-points, bands at 9 k-points): 22 s on 16 vCPUs (AMD EPYC).", "r²SCAN+rVV10 single point with independent-particle optics, 2 runs (6 atoms, 243 k-points): 20 s (1 k-point for the optics, 10 empty bands) and 4.6 min (29 empty bands) on 4 vCPUs (AMD EPYC).", "Together these used 26 vCPU-minutes."]}}